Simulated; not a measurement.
{"formula": "Zn2Si2SbAs3", "space_group": "C2", "property": "spin–orbit splittings at the band edges", "method": {"name": "r²SCAN with spin–orbit coupling", "program": "dft", "known_error": "In our tests on 11 semiconductors with no atom heavier than tellurium, r²SCAN's split-off energies were typically 5% under the measured ones (in Carrier and Wei, arXiv:cond-mat/0403409), while its gaps are usually too narrow, and its spin splittings have had only one test against measurement (Sakano et al., arXiv:1205.3005)."}, "notes": ["The bands, and so the gap, were made self-consistent with spin–orbit coupling, with no atom moved."], "caution": "The crystal's structure or ground state is in some doubt; see the notes after the results.", "structure": {"cell": {"a": 12.499, "b": 5.71, "c": 5.738, "beta": 116.67}, "sites": [["Zn", "4c", 0.1306, 0, 0.8673], ["Si", "4c", 0.1291, 0.5257, 0.3907], ["Sb", "2a", 0, 0.2703, 0], ["As", "2b", 0, 0.7552, 0.5], ["As", "4c", 0.2499, 0.2658, 0.7359]], "relaxed_in": "r²SCAN", "starting_structure": "a calculated one, made by putting other elements into a structure from the Materials Project or the Crystallography Open Database and relaxing it with the learned potential PET-OMat"}, "values": {"r²SCAN_gap_without_the_coupling_eV": 1.03, "r²SCAN_gap_with_the_coupling_eV": 0.94, "valence_top_at": "Γ", "conduction_bottom_at": "Γ", "valence_split_off_energy_eV": 0.38, "valence_spin_splitting_meV": 3, "valence_spin_splitting_coefficient_α_eV_Å": 0.27, "conduction_spin_splitting_meV": 0, "conduction_spin_splitting_coefficient_α_eV_Å": 0.05}, "ground_state": {"method": "r²SCAN", "program": "dft", "energy_above_hull_meV_per_atom": 32, "magnetic_order": "none"}, "notes_on_the_results": {"notes": ["Without the coupling, the valence edge at Γ has three levels within 127 meV. With it, the second pair of levels there lies 78 meV lower than the first, and the third 433 meV lower. That fits one threefold level which the crystal field has split, with a split-off energy of 383 meV, though the levels' orbitals weren't examined.", "Without the coupling, the conduction edge isn't a threefold level that lies clear of the other bands, so it gets no split-off energy.", "Spins at the valence edge: the band's two branches lie 2.8 meV apart. The edge lies 0.006 Å⁻¹ from Γ, where time reversal makes them meet, and under 1 meV higher than the band there. Near Γ they part by 2αk, with a linear coefficient α of 0.27 eV Å roughly along [0 0 1], 0.16 along [0 1 0], and next to nothing at right angles to both. The spins turn the opposite way to k as k goes round the point, in Dresselhaus's pattern. Their component along any one axis makes up at most 77% of their squared length, with each direction of k weighted by its splitting squared.", "Spins at the conduction edge: the band's two branches lie within 1 meV of each other. Near Γ they part by 2αk, with a linear coefficient α of 0.05 eV Å across [0 1 0] and next to nothing along it. The spins mix Rashba's pattern with a radial one. Their component along any one axis makes up at most 69% of their squared length, with each direction of k weighted by its splitting squared.", "The remaining notes are on the crystal's structure and ground state.", "Without spin–orbit coupling, a narrow gap in r²SCAN of a compound of Sb, Te, Hg or Tl can be too wide as well as too narrow."]}, "run_times": {"this_property": ["r²SCAN+SOC single point with band energies (8 atoms, 48 k-points, with a search for the band edges): 71 s on 16 vCPUs (AMD EPYC)."]}}